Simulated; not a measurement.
{"formula": "NiRh2Se4", "space_group": "C2/m", "property": "Bader charges", "method": {"name": "r²SCAN, with Bader's analysis of the density", "program": "our DFT code", "known_error": "In our tests on over 100 crystals, our DFT code's and VASP's mean charges of an element differed by 0.01 e in the median, and by about 0.3 e at most, in perchlorates, where our DFT code's match a calculation with all the electrons."}, "notes": ["Sites are numbered by element in the order of the structure's list, and are given only where an element's atoms differ by 0.05 e or more.", "A Bader charge is not an oxidation state: in a salt it's usually smaller, and in an alloy it also counts how the atoms share the space.", "Our own script averages the atoms' charges, and gives any maximum of the density on a bond between two like atoms of a non-metal or metalloid to those atoms.", "Electrons between the atoms, as in an electride, count as an atom's unless the density has a maximum there.", "The remaining notes are on the crystal's structure and ground state.", "A real form can lie above another if it is made at high pressure or temperature. DFT can also misrank two forms, as r²SCAN puts rutile above anatase, and hcp Co above bcc.", "Without a U, r²SCAN can turn an insulating sulfide or selenide with moments into a metal, as r²SCAN did GaV₄S₈ in our tests, though most such metals had no gap in HSE06 either.", "r²SCAN can give a metal moments that are too large, or that the real one lacks, and can choose the wrong order."], "caution": "The crystal's structure or ground state is in some doubt; see the notes after the results.", "values": {"mean_charges_e": {"Ni": 0.63, "Rh": 0.32, "Se": -0.32}, "charges_of_unlike_sites_e": {"Se1": -0.23, "Se2": -0.41}, "mean_basin_volumes_Å3": {"Ni": 11.1, "Rh": 15.3, "Se": 21.8}}, "structure": {"cell": {"a": 12.594, "b": 3.683, "c": 6.402, "beta": 119.86}, "sites": [["Ni", "2a", 0, 0, 0], ["Rh", "4i", 0.2603, 0, 0.2732], ["Se", "4i", 0.1263, 0, 0.4543], ["Se", "4i", 0.3699, 0, 0.0309]], "relaxed_in": "r²SCAN", "starting_structure": "a measured one from the Crystallography Open Database"}, "ground_state": {"method": "r²SCAN", "program": "our DFT code", "energy_above_hull_meV_per_atom": 49, "magnetic_order": "antiferromagnetic"}, "notes_on_the_results": {"notes": ["The remaining notes are on the crystal's structure and ground state.", "The crystal lies 49 meV per atom above another structure of this formula, one built by analogy with a form of NiRh₂S₄, in space group Fd-3m.", "A non-collinear magnetic order, of which none was calculated, is likely to be lower."]}, "run_times": {"this_property": ["Our DFT code, r²SCAN single point with Bader charges (14 atoms, 336 k-points, spin-polarised): 95 s on 16 vCPUs (AMD EPYC)."]}}